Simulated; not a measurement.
{"material": "amorphous Nd₀.₆Hf₀.₄O₁.₇ on GaN", "family": "amorphous insulators on GaN and silicon carbide", "design": {"channel": "GaN", "host": "Nd", "guest": "Hf", "share": 0.4, "nitrogen": 0}, "what": "one cell of amorphous Nd₀.₆Hf₀.₄O₁.₇", "formula": "Hf15Nd22O63", "method": "Quenched from the melt with the learned potential PET-MAD, which also gave the vibrations, and relaxed with its cell in r²SCAN (our DFT code). The gap with vibrations is from one snapshot, so its difference from the gap at rest is noisy. A gap is at Γ. It passes over one filled level for every 20 anions, and up to as many empty ones that are spread over fewer than ten atoms. The optical permittivity is from r²SCAN in VASP.", "check_against_measurements": {"summary": "Barriers for holes were compared with 18 photoemission values from three groups, mostly of simple oxides on GaN. A change of insulator within one group's values was 0.63 eV off, against 1.03 eV for predicting no change, but among the metal oxides alone it was hardly better than predicting no change. Barriers for electrons failed the same check (1.6 eV off, no better than no change), and oxynitrides, the interface's own dipole and the other properties are unchecked.", "properties": {"barrier for holes": {"bar": "missed, with an error in a change of 0.63 eV, where 0.5 was allowed and predicting no change gives 1.03", "least_change_taken_as_resolved": "0.65 eV"}}, "failed": {"barrier for electrons": "an error in a change of 1.63 eV, against a bar of 0.50 and 1.60 for predicting no change"}}, "known_limit": "Against 12 measured cases on GaN and SiC, ten of this method's conduction edges were within about 0.8 eV, as often high as low. MgO's was about 3 eV too low, and that of an oxide of Al and Ti 1.5 eV too high. So a change in the barrier for electrons between insulators was no better than predicting none. Where our DFT code holds a lanthanide's 4f shell in the core, it uses pslibrary's PAW files with an added f projector. That projector was set by agreement with VASP, so a repeat in VASP isn't wholly independent.", "caveats": ["The learned potential treated Nd as La. DFT has Nd with its 4f shell in the core, so the edges leave out any 4f levels.", "By our own rule, a cell is partly crystallised if its cations' strongest Bragg peak is over half a perfect crystal's. Glassy ones have 0.15 to 0.4 of it, and some lie between.", "The hybrid's gaps of these glasses can miss those of real films by about 2 eV either way. Silica's is 9.9 eV against a measured 8.9 (Afanas'ev and Stesmans, 2000), and MgO's barriers on GaN are 2.3 eV for holes and 0.1 for electrons, against a measured 1.2 and 2.8 (Supardan and colleagues, 2019)."], "quench_ps": 13.8, "partly_crystallised": false, "density_g_cm3": 7.541, "optical_permittivity_zz": 4.038, "gap_ev": {"r2scan": 4.364, "hse06": 5.352, "dielectric_dependent_pbe0": 6.074, "dielectric_dependent_pbe0_with_vibrations": 5.76}, "cations": {"Hf": {"anions_around": 5.933, "median_bond_angstrom": 2.082}, "Nd": {"anions_around": 6.955, "median_bond_angstrom": 2.436}}, "largest_force_left_ev_angstrom": 0.037, "structure_from_learned_potential": {"lattice_angstrom": [[11.6, 0.0, 0.0], [0.0, 11.6, 0.0], [0.0, 0.0, 11.6]], "sites_fractional": [["O", 0.5726, 0.7421, 0.7067], ["Hf", 0.6958, 0.6522, 0.5928], ["Nd", 0.4017, 0.6442, 0.6226], ["O", 0.0206, 0.8552, 0.6768], ["Hf", 0.0347, 0.015, 0.7616], ["O", 0.3444, 0.3125, 0.8111], ["O", 0.8902, 0.6684, 0.952], ["Hf", 0.872, 0.1348, 0.5807], ["O", 0.2564, 0.6696, 0.4873], ["Nd", 0.5072, 0.4063, 0.4148], ["Nd", 0.1947, 0.4795, 0.417], ["O", 0.8545, 0.023, 0.7184], ["O", 0.3217, 0.8194, 0.6833], ["O", 0.2066, 0.6558, 0.256], ["O", 0.6787, 0.2956, 0.4444], ["Nd", 0.8914, 0.6734, 0.3673], ["O", 0.5938, 0.8943, 0.035], ["O", 0.3829, 0.5402, 0.3331], ["Nd", 0.9529, 0.4841, 0.631], ["O", 0.3302, 0.0139, 0.0321], ["O", 0.9851, 0.7099, 0.1694], ["Hf", 0.6609, 0.1259, 0.3996], ["O", 0.6393, 0.6374, 0.9322], ["O", 0.0276, 0.5557, 0.4655], ["O", 0.4226, 0.7787, 0.9424], ["O", 0.1487, 0.4392, 0.2223], ["O", 0.5336, 0.2033, 0.2906], ["O", 0.0101, 0.8828, 0.902], ["O", 0.6754, 0.4712, 0.7613], ["Nd", 0.8063, 0.3386, 0.2768], ["Nd", 0.852, 0.2537, 0.9698], ["Nd", 0.4882, 0.461, 0.847], ["O", 0.7339, 0.7712, 0.4795], ["O", 0.6936, 0.1037, 0.5749], ["O", 0.0189, 0.9455, 0.1636], ["O", 0.168, 0.1348, 0.2258], ["Nd", 0.2331, 0.7431, 0.8664], ["O", 0.7471, 0.75, 0.2146], ["Nd", 0.4816, 0.9458, 0.6152], ["O", 0.8479, 0.522, 0.2426], ["O", 0.7766, 0.4561, 0.0244], ["O", 0.3321, 0.2952, 0.4518], ["O", 0.4969, 0.451, 0.044], ["Nd", 0.3818, 0.1183, 0.8719], ["Hf", 0.7891, 0.5408, 0.8749], ["O", 0.8575, 0.1366, 0.4071], ["Nd", 0.0402, 0.0421, 0.3515], ["Nd", 0.6632, 0.3017, 0.655], ["Hf", 0.9448, 0.7543, 0.7981], ["O", 0.0704, 0.6415, 0.7748], ["Nd", 0.6542, 0.5861, 0.1356], ["Nd", 0.1666, 0.4178, 0.8414], ["O", 0.1821, 0.3871, 0.633], ["Hf", 0.3531, 0.7167, 0.3414], ["O", 0.1753, 0.5426, 0.9957], ["O", 0.7685, 0.045, 0.0011], ["Nd", 0.129, 0.0328, 0.0174], ["Nd", 0.9872, 0.5295, 0.088], ["O", 0.0521, 0.837, 0.3722], ["O", 0.3483, 0.3163, 0.173], ["O", 0.3333, 0.5697, 0.8045], ["O", 0.468, 0.7218, 0.2004], ["Nd", 0.1699, 0.8513, 0.544], ["Hf", 0.6268, 0.0581, 0.1129], ["O", 0.9789, 0.3003, 0.1347], ["O", 0.035, 0.0805, 0.5941], ["Hf", 0.3987, 0.8692, 0.0978], ["O", 0.2168, 0.8158, 0.0566], ["Nd", 0.6098, 0.8462, 0.3274], ["Hf", 0.525, 0.3027, 0.1405], ["O", 0.4532, 0.7942, 0.4608], ["Hf", 0.3299, 0.2855, 0.6252], ["Hf", 0.7274, 0.0264, 0.8319], ["Hf", 0.5879, 0.7965, 0.8788], ["O", 0.7093, 0.0185, 0.2645], ["O", 0.5616, 0.5746, 0.5236], ["O", 0.7054, 0.1998, 0.8237], ["O", 0.8014, 0.5404, 0.5157], ["Hf", 0.1254, 0.8013, 0.2091], ["O", 0.8682, 0.2952, 0.6266], ["O", 0.5173, 0.1699, 0.0274], ["Nd", 0.8544, 0.8475, 0.0656], ["O", 0.8281, 0.6451, 0.7218], ["O", 0.7048, 0.2314, 0.1335], ["O", 0.987, 0.1252, 0.8878], ["O", 0.7617, 0.8491, 0.8625], ["Hf", 0.1612, 0.2853, 0.1475], ["O", 0.1976, 0.0194, 0.8186], ["O", 0.6155, 0.4233, 0.2422], ["O", 0.1822, 0.2578, 0.9841], ["O", 0.2177, 0.0153, 0.4435], ["Nd", 0.3189, 0.5292, 0.1318], ["O", 0.2939, 0.8679, 0.262], ["O", 0.4688, 0.3847, 0.6292], ["Nd", 0.3563, 0.0913, 0.3227], ["O", 0.5293, 0.0204, 0.4361], ["O", 0.3931, 0.1272, 0.6601], ["O", 0.4885, 0.9801, 0.203], ["O", 0.5637, 0.9726, 0.8037], ["O", 0.9328, 0.4348, 0.853]]}, "structure_after_r2scan": {"lattice_angstrom": [[11.393, 0.323, -0.019], [0.323, 11.362, 0.117], [-0.019, 0.117, 11.678]], "sites_fractional": [["O", 0.5768, 0.7513, 0.6985], ["Hf", 0.6974, 0.6407, 0.5934], ["Nd", 0.406, 0.6488, 0.6309], ["O", 0.0558, 0.8346, 0.7018], ["Hf", 0.0377, 0.0067, 0.7663], ["O", 0.3475, 0.3153, 0.8119], ["O", 0.8818, 0.6655, 0.9583], ["Hf", 0.8808, 0.1212, 0.5708], ["O", 0.2643, 0.6682, 0.4928], ["Nd", 0.5029, 0.4054, 0.4153], ["Nd", 0.1907, 0.4855, 0.4142], ["O", 0.8588, 0.0118, 0.7145], ["O", 0.3202, 0.8302, 0.6728], ["O", 0.1986, 0.6511, 0.2729], ["O", 0.685, 0.2989, 0.4325], ["Nd", 0.9024, 0.6795, 0.3551], ["O", 0.5922, 0.8984, 0.0302], ["O", 0.3838, 0.5396, 0.323], ["Nd", 0.9655, 0.4706, 0.6388], ["O", 0.3127, 0.0058, 0.0404], ["O", 0.9868, 0.7093, 0.1637], ["Hf", 0.6608, 0.1263, 0.3971], ["O", 0.6371, 0.6459, 0.9363], ["O", 0.0202, 0.5706, 0.4807], ["O", 0.4221, 0.8052, 0.9243], ["O", 0.1026, 0.4225, 0.2569], ["O", 0.5254, 0.2099, 0.2949], ["O", 0.0109, 0.8794, 0.9124], ["O", 0.663, 0.4917, 0.758], ["Nd", 0.805, 0.3347, 0.2697], ["Nd", 0.8419, 0.2575, 0.966], ["Nd", 0.49, 0.446, 0.8489], ["O", 0.7442, 0.7506, 0.4701], ["O", 0.701, 0.1112, 0.5706], ["O", 0.0197, 0.95, 0.1564], ["O", 0.1716, 0.1449, 0.2148], ["Nd", 0.2318, 0.7776, 0.854], ["O", 0.7454, 0.7563, 0.2074], ["Nd", 0.4713, 0.9506, 0.6134], ["O", 0.8402, 0.524, 0.245], ["O", 0.7732, 0.4547, 0.0221], ["O", 0.3271, 0.3108, 0.4574], ["O", 0.4911, 0.4636, 0.0434], ["Nd", 0.367, 0.1191, 0.8802], ["Hf", 0.7835, 0.5448, 0.8722], ["O", 0.8675, 0.1353, 0.3967], ["Nd", 0.0471, 0.0453, 0.3333], ["Nd", 0.6906, 0.33, 0.6354], ["Hf", 0.9491, 0.7474, 0.8116], ["O", 0.0832, 0.6285, 0.8214], ["Nd", 0.6543, 0.5931, 0.136], ["Nd", 0.1717, 0.427, 0.85], ["O", 0.1747, 0.3913, 0.6424], ["Hf", 0.3557, 0.7169, 0.3465], ["O", 0.1669, 0.4739, 0.0403], ["O", 0.7638, 0.0504, 0.9936], ["Nd", 0.1149, 0.0605, 0.0197], ["Nd", 0.9708, 0.5214, 0.0924], ["O", 0.0499, 0.8396, 0.3648], ["O", 0.3424, 0.3347, 0.1781], ["O", 0.3377, 0.5756, 0.8128], ["O", 0.4776, 0.7188, 0.2037], ["Nd", 0.1641, 0.8565, 0.5368], ["Hf", 0.6239, 0.0593, 0.1106], ["O", 0.9759, 0.2951, 0.113], ["O", 0.0445, 0.0472, 0.5909], ["Hf", 0.4053, 0.8645, 0.0925], ["O", 0.2429, 0.7571, 0.0618], ["Nd", 0.6107, 0.8461, 0.3296], ["Hf", 0.5212, 0.313, 0.1431], ["O", 0.4548, 0.7981, 0.4576], ["Hf", 0.3299, 0.289, 0.6292], ["Hf", 0.7259, 0.0391, 0.8224], ["Hf", 0.5908, 0.8064, 0.8706], ["O", 0.7096, 0.0165, 0.2637], ["O", 0.5589, 0.5721, 0.5221], ["O", 0.7046, 0.2169, 0.8124], ["O", 0.7884, 0.4946, 0.5506], ["Hf", 0.128, 0.7981, 0.199], ["O", 0.8955, 0.2783, 0.6212], ["O", 0.5054, 0.1766, 0.0296], ["Nd", 0.852, 0.8507, 0.0619], ["O", 0.8398, 0.6447, 0.7211], ["O", 0.6991, 0.2321, 0.1322], ["O", 0.9812, 0.1295, 0.8776], ["O", 0.7662, 0.8533, 0.8617], ["Hf", 0.1676, 0.3075, 0.1403], ["O", 0.2, 0.0017, 0.8344], ["O", 0.6119, 0.4279, 0.2411], ["O", 0.1958, 0.2419, 0.9776], ["O", 0.2233, 0.0166, 0.4352], ["Nd", 0.32, 0.5542, 0.1285], ["O", 0.29, 0.8662, 0.2548], ["O", 0.4792, 0.3737, 0.6292], ["Nd", 0.3545, 0.0899, 0.3114], ["O", 0.531, 0.022, 0.4379], ["O", 0.3678, 0.1216, 0.6698], ["O", 0.4889, 0.9775, 0.2022], ["O", 0.5624, 0.9865, 0.7955], ["O", 0.9284, 0.428, 0.8486]]}, "run_times": ["r²SCAN and HSE06 on the channel's crystal in our DFT code (4 atoms): 11 s on 16 vCPUs (Intel Xeon).", "melt, quench and vibrations of the glass with PET-MAD, 6 runs (100 atoms): 715 to 1,890 s each on 4 vCPUs (AMD EPYC, Intel Xeon).", "r²SCAN relaxation of the glass in our DFT code, 6 runs (100 atoms): 227 to 576 s each on 16 vCPUs (AMD EPYC, Intel Xeon).", "levels of the glass in our DFT code, once with HSE06 and twice with dielectric-dependent PBE0, 6 runs (100 atoms): 357 to 734 s each on 16 vCPUs (AMD EPYC, Intel Xeon).", "melt and quench of the insulator on the channel with PET-MAD, 10 runs (277 atoms): 622 to 1,623 s each on 16 vCPUs (AMD EPYC, Intel Xeon).", "r²SCAN relaxation of the stack in our DFT code, 10 runs (367 atoms): 626 to 1,255 s each on 16 vCPUs (AMD EPYC, Intel Xeon)."]}